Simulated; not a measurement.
{"formula": "Zn2SiO4", "space_group": "Pnma", "property": "point defect", "of": {"defect": "Eu on Zn's site"}, "method": {"name": "r²SCAN supercell at one k-point, searched from several starting structures in PBEsol, relaxed in VASP, given its energies by single points in our DFT code, corrected for its size, and set against HSE06's band edges", "program": "VASP 6.6.1 for the supercells' structures, with our DFT code for their energies, our DFT code for the band edges and the permittivity, and pydefect 0.10.1 for the correction", "known_error": "Levels of a 4f shell weren't checked against measurement, but in r²SCAN Eu's lay 1.1 and 2.9 eV nearer the valence band, in two crystals, than an empirical model of spectra puts them; formation energies were 0.5 eV off for Schottky and Frenkel pairs, nearly all in halides, and a like calculation of neutral oxygen vacancies was 0.8 eV off. All those tests but the oxygen vacancies' had VASP's energies for the supercells, and not our DFT code's. The cells weren't relaxed again in our DFT code, which would usually change the energies only slightly. A capture's relaxation and emission peak are more sensitive to that."}, "notes": ["Charges from +3 to −1 were calculated, in a supercell of 112 atoms whose images lie 12.1 Å apart. There, at one mean-value k-point, away from Γ, VASP relaxed 18 defect structures with PBEsol, and then, with r²SCAN, the best at each charge that the defect held. A relaxation stops, often at its first step in the second functional, once it is predicted to gain under 4 meV more in the first or 8 meV in the second, and that gain is counted. One that runs out of steps may have up to 50 meV left. The size correction (after Kumagai and Oba) uses a static permittivity of 6.2 to 6.8 by axis.", "Where Eu has a partly filled d or f shell, its levels are less sure, since r²SCAN misplaces such a shell. Spin–orbit coupling is left out, though it is strong in the f shell of Eu.", "Each charge's spin was set by Hund's rule. Only the nearest neighbours are listed, so longer bonds may be left out. HSE06 often makes so wide a gap too narrow, by a few tenths of an eV or, in the widest, by over 2 eV, so levels may lie further from one edge or both than is given, and one just inside the true gap may be missed. The edges' error also passes into the formation energies of charged states, and of those with a shallow or localised carrier.", "The remaining notes are on the crystal's structure and ground state.", "The measured crystal that matches it was made under high pressure, and may be only metastable at normal pressure.", "A real form can lie above another if it is made at high pressure or temperature. DFT can also misrank two forms, as r²SCAN puts rutile above anatase, and hcp Co above bcc.", "The gap in r²SCAN is typically 20 to 30% too narrow, by our tests."], "caution": "The crystal's structure or ground state is in some doubt; see the notes after the results.", "values": {"host_band_gap_eV": 4.71, "stable_charges": [1, 0], "transition_levels": [{"charges": "+1/0", "above_valence_band_eV": 2.87, "below_conduction_band_eV": 1.83}], "formation_energy_with_fermi_level_at_valence_band_top_eV": {"+1": -1.55, "0": 1.33, "-1": 6.39}, "formation_energy_with_fermi_level_in_mid_gap_eV": 0.81, "growth_for_these_energies": {"favours_the_defect": "most", "chemical_potentials_from_elements_at_0_K_eV": {"Eu": -3.71, "Zn": 0.0}, "in_equilibrium_with": ["elemental Zn", "solid Eu₅Si₃O₁₃ from the Materials Project", "solid Eu₂ZnSi₂O₇ (structure by analogy)"]}, "unpaired_electrons": {"+1": 6, "0": 7}, "capture_of_a_carrier": {"charge_before": 0, "captures": "hole", "zero_phonon_line_eV": 2.87, "relaxation_energy_eV": null, "mean_phonon_energy_meV": null, "huang_rhys_factor": null, "classical_barrier_to_nonradiative_capture_eV": null, "emission_peak_if_radiative_eV": null, "emission_width_at_300_K_eV": null}}, "structure": {"cell": {"a": 10.279, "b": 6.657, "c": 5.064}, "sites": [["Zn", "8d", 0.156, 0.0004, 0.1755], ["Si", "4c", 0.4079, 0.25, 0.1767], ["O", "4c", 0.0606, 0.25, 0.2383], ["O", "4c", 0.3878, 0.25, 0.8567], ["O", "8d", 0.1629, 0.5497, 0.795]], "relaxed_in": "r²SCAN", "starting_structure": "a measured one from the Crystallography Open Database"}, "ground_state": {"method": "r²SCAN", "program": "our DFT code", "energy_above_hull_meV_per_atom": 14, "magnetic_order": "none"}, "notes_on_the_results": {"notes": ["Aligned by the mean electrostatic potential, HSE06's valence-band top lies 0.92 eV below r²SCAN's, and its conduction-band bottom 0.41 eV above r²SCAN's, whose gap is 3.37 eV with the supercell's settings. Unless it is said below, a deep level stays put while those edges move, so its depth changes by that edge's shift.", "The formation energies and levels are from single points in our DFT code with r²SCAN, at the same k-point, on the structures that VASP relaxed: the perfect cell's and the defect's at charges of +1, 0 and −1. The elements' energies are our DFT code's too, as the chemical potentials are. The structures, the spins, the orbitals that decide which states count and the relaxation that follows a capture are VASP's. So are r²SCAN's own gap and band edges above, and the energy by which the perfect crystal traps a carrier, which therefore compares only roughly with the energies here. Any other structure's energy is VASP's, plus the two codes' difference at the nearest of those charges.", "No negative state was found to be stable in the gap (though the crossing (0/−1) lies only 0.36 eV inside the conduction band).", "At a charge of +1, with six unpaired electrons and 97% of the atoms' spin on one Eu, it has 4 O at 2.18 to 2.23 Å, where Zn had 4 O at 1.96 to 1.98 Å. At a charge of 0, with seven unpaired electrons and 98% of the atoms' spin on one Eu, it has 4 O at 2.28 to 2.33 Å, where Zn had 4 O at 1.96 to 1.98 Å.", "At a charge of 0 the defect can capture a hole from the valence-band top, which frees 2.87 eV. The energy that the atoms then give to phonons is uncertain, since before they move the captured carrier may lie partly in a band, so it isn't given, and nor is what follows from it. Any error in HSE06's gap passes into these energies. Transitions within Eu's own d or f shells weren't calculated. The hole is taken from its band's edge, though by this method it first traps itself in this crystal, by 0.57 eV, which would lower the zero-phonon line by as much.", "O₂ is taken as no richer than at 1000 K and 1 bar, and all else is at 0 K. With the Fermi level less than 1.55 eV above the valence-band top its energy is below zero, so it would form until it had pushed the Fermi level back.", "The remaining notes are on the crystal's structure and ground state.", "The crystal lies 14 meV per atom above another structure of this formula, a measured one (COD 9007627) in space group R-3."]}, "run_times": {"this_property": ["Our DFT code, r²SCAN single point, 5 runs: from 15 s (28 atoms, 36 k-points) to 3.7 min (112 atoms, 1 k-point, spin-polarised, charged cell) on 4 vCPUs, summing to 12 min.", "Our DFT code, HSE06 single point (28 atoms, 18 k-points): 49 s on 16 vCPUs (AMD EPYC).", "Our DFT code, r²SCAN single point with band energies (28 atoms, 64 k-points, bands at 4 k-points): 20 s on 4 vCPUs (AMD EPYC).", "Our DFT code, r²SCAN DFPT Γ-point phonons, permittivity and Born charges with their ground state (28 atoms, 36 k-points, further k-points of its own for the field's response): 82 s on 16 vCPUs (AMD EPYC).", "pydefect, finite-size charge corrections, 21 runs: 2 to 3 s each on 4 vCPUs, summing to 53 s.", "Its runs, timed or not, include those on the perfect crystal, and any on an element, but not those behind its hull of competing phases."]}}